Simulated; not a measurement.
{"formula": "LaAgZn", "space_group": "Pnma", "property": "plasma frequency and Fermi velocity", "method": {"name": "r²SCAN", "program": "The DFT code and BoltzTraP2 26.3.1", "known_error": "In our tests on 28 metals, its plasma frequencies missed the measured ones by 13% in the median and were mostly too high, most of all in the magnets Fe and FeSn, at 1.7 and 2.6 times the measured."}, "notes": ["BoltzTraP2 interpolated the bands from 6084 irreducible k-points. The sums over the Fermi surface are at 300 K, without spin–orbit coupling. The plasma frequency is Drude's, unscreened. All electrons are taken to have one mean free path λ, which isn't calculated. Correlations that make electrons heavier are left out."], "caution": "The crystal's structure or ground state is in some doubt; see the notes after the results.", "values": {"plasma_frequency_eV": 3.24, "rms_fermi_velocity_1e5_m_per_s": 3.97, "resistivity_times_mean_free_path_1e-16_ohm_m2": 20.7, "lowest_plasma_frequency_eV": 2.72, "highest_plasma_frequency_eV": 3.55, "resistivity_times_mean_free_path_along_best_axis_1e-16_ohm_m2": 18.5, "resistivity_times_mean_free_path_along_worst_axis_1e-16_ohm_m2": 26.3}, "structure": {"cell": {"a": 7.364, "b": 4.731, "c": 8.008}, "sites": [["La", "4c", 0.007, 0.25, 0.2158], ["Ag", "4c", 0.2917, 0.25, 0.9144], ["Zn", "4c", 0.1973, 0.25, 0.582]], "relaxed_in": "r²SCAN", "starting_structure": "a calculated one from the Alexandria database"}, "ground_state": {"method": "r²SCAN", "program": "dft", "energy_above_hull_meV_per_atom": 6, "magnetic_order": "none"}, "notes_on_the_results": {"notes": ["The plasma frequency is 3.55 eV along b, 3.40 along c and 2.72 along a, with a root mean square of 3.24. On their own k-mesh, these sums have 0.59 states per eV and atom at the Fermi level.", "The resistivity times λ is 18.5 × 10⁻¹⁶ Ω m² along b, 18.9 along c and 26.3 along a, with a harmonic mean of 20.7.", "The remaining notes are on the crystal's structure and ground state.", "The crystal lies 6 meV per atom above another structure of this formula, one built by analogy with a form of CeAgGa, in space group Imm2."]}, "run_times": {"this_property": ["r²SCAN single point with band energies, 18 runs (12 atoms, 168 k-points): from 14 s (bands at 60 k-points) to 98 s (bands at 1,014 k-points) on 16 vCPUs, summing to 15 min.", "BoltzTraP2, band interpolation and Boltzmann transport, 5 runs (12 atoms): from 3 s (9 bands, 60 irreducible k-points) to 26 s (10 bands, 2,268 irreducible k-points) on 4 vCPUs, summing to 42 s.", "BoltzTraP2, band interpolation and Boltzmann transport (12 atoms, 10 bands, 6,084 irreducible k-points): 2.4 min on 32 vCPUs (Intel Xeon).", "Together these used 5.2 vCPU-hours."]}}